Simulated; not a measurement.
{"formula": "KAuO", "space_group": "I4/mmm", "property": "relaxed structure and formation energy", "method": {"name": "r²SCAN", "program": "dft", "known_error": "On oxides and halides in our tests, it missed measured formation enthalpies by 0.07 eV per atom and volumes by 1% on average. Its competing phases and elements may have used any of our builds. Put on one zero, their energies agreed within 0.13 meV per atom in nine of ten, but about one magnetic run in fifty ended in another state."}, "notes": ["A learned potential took the relaxation's first steps, and DFT finished it. No distortion of lower symmetry was looked for, except any that an order of spins or orbitals brings, so the crystal may be unstable against one.", "The values with spin–orbit coupling rest on a further run, with no atom moved. All the others leave it out.", "The hull is built from a list of measured and predicted phases of these elements, in the same method. Most of those were relaxed by a learned potential and then loosely by DFT, which in a few left the potential's cell as it was.", "In our tests the cohesive energies of 22 transition metals missed by 0.4 eV per atom on average, and a compound carries its elements' errors in proportion.", "The formation energy is relative to bcc K, fcc Au and O₂ molecules.", "Our list of phases has no other structure of this formula, so none was compared.", "In our tests on compounds of Rh, Ir, Pd, Pt or Au with oxygen or a halogen, the gap in r²SCAN was typically 30 to 50% narrower than HSE06's, which may itself be too wide."], "structure": {"cell": {"a": 9.723, "c": 5.499}, "sites": [["K", "8i", 0.3121, 0, 0], ["Au", "8h", 0.3468, 0.3468, 0], ["O", "8j", 0.2047, 0.5, 0]], "relaxed_in": "r²SCAN", "before_relaxation": {"source": "a calculated one, made by putting other elements into a structure from the Materials Project or the Crystallography Open Database and relaxing it with the learned potential PET-OMat", "space_group": "I4/mmm", "cell": {"a": 9.874, "c": 5.632}, "sites": [["K", "8i", 0.311, 0, 0], ["Au", "8h", 0.3481, 0.3481, 0], ["O", "8j", 0.2065, 0.5, 0]]}}, "values": {"formation_energy_eV_per_atom": -0.96, "energy_above_hull_meV_per_atom": 0, "cohesive_energy_eV_per_atom": 3.33, "band_gap_eV": 1.83, "gap_is_direct": false, "least_direct_gap_eV": 2.08, "density_g_per_cm3": 6.44, "volume_Å3_per_atom": 21.66, "magnetic_order": "none", "formation_energy_with_spin_orbit_eV_per_atom": -0.953, "band_gap_with_spin_orbit_eV": 1.76, "least_direct_gap_with_spin_orbit_eV": 2.0, "dimensions_of_bonding": 3, "is_polar": false, "nearest_neighbours_Å": {"Au–O": 2.03, "K–O": 2.7}, "neighbours": {"K": "4 O (2 at 2.70 and 2 at 2.75 Å) [KO₄, with angles of 92, 95 and 173°]", "Au": "2 O at 2.03 Å (176° apart) and 2 Au at 2.98 Å", "O": "2 Au at 2.03 Å (94° apart) and 4 K (2 at 2.70 and 2 at 2.75 Å) [OAu₂K₄ octahedron, angles 85 to 94°]"}, "shortest_distances_of_other_pairs_Å": {"K–Au": 3.39, "K–K": 3.65}, "lowest_mixture_of_other_formulas": [{"formula": "K3AuO3", "space_group": "P2_1/c", "share_of_atoms": 0.778, "formation_energy_eV_per_atom": -1.16, "structure_is_by_analogy": true}, {"formula": "Au", "share_of_atoms": 0.222}], "energy_above_that_mixture_meV_per_atom": -57}, "notes_on_the_results": {"notes": ["The relaxed crystal is itself among the listed phases, one built by analogy with a form of KCuO.", "No moments survive from a start with parallel spins.", "The band gap is indirect, from the zone-boundary point k = (1, 0, 0) to a point near k = (0, 0, 0.44). The least direct gap lies at Γ. Here k is in the reciprocal axes of the conventional cell."]}, "run_times": {"relaxation_and_ground_state": ["r²SCAN single point, 3 runs (12 atoms): from 5 s (24 k-points) to 15 s (32 k-points, spin-polarised) on 4 vCPUs, summing to 31 s.", "r²SCAN relaxation (12 atoms, 32 k-points, 5 steps): 11 s on 4 vCPUs (AMD EPYC 9R45).", "r²SCAN single point with band energies, 3 runs (12 atoms, 45 k-points): from 12 s (bands at 18 k-points) to 21 s (bands at 40 k-points) on 4 vCPUs (Intel Xeon), summing to 45 s.", "r²SCAN+SOC single point with band energies (12 atoms, 24 k-points, bands at 9 k-points): 20 s on 4 vCPUs (Intel Xeon Platinum 8375C).", "Together these used 7.1 vCPU-minutes."]}}